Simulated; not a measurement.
{"formula": "Zn2Al", "space_group": "I4/mmm", "property": "Bader charges", "method": {"name": "r²SCAN, with Bader's analysis of the density", "program": "our DFT code", "known_error": "In our tests on over 100 crystals, our DFT code's and VASP's mean charges of an element differed by 0.01 e in the median, and by about 0.3 e at most, in perchlorates, where our DFT code's match a calculation with all the electrons."}, "notes": ["A Bader charge is not an oxidation state: in a salt it's usually smaller, and in an alloy it also counts how the atoms share the space.", "Our own script averages the atoms' charges, and gives any maximum of the density on a bond between two like atoms of a non-metal or metalloid to those atoms.", "Electrons between the atoms, as in an electride, count as an atom's unless the density has a maximum there."], "structure": {"cell": {"a": 2.772, "c": 11.725}, "sites": [["Zn", "4e", 0, 0, 0.3313], ["Al", "2a", 0, 0, 0]], "relaxed_in": "r²SCAN", "starting_structure": "a calculated one from the Alexandria database"}, "values": {"mean_charges_e": {"Zn": -0.22, "Al": 0.44}, "mean_basin_volumes_Å3": {"Zn": 15.6, "Al": 14.0}}, "ground_state": {"method": "r²SCAN", "program": "our DFT code", "energy_above_hull_meV_per_atom": 39, "magnetic_order": "none"}, "run_times": {"this_property": ["Our DFT code, r²SCAN single point with Bader charges (3 atoms, 4,608 k-points): 12 s on 4 vCPUs (Intel Xeon)."]}}